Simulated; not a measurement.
{"formula": "Pr3Pt2", "space_group": "R-3", "property": "plasma frequency and Fermi velocity", "method": {"name": "r²SCAN", "program": "Our DFT code and BoltzTraP2 26.3.1", "known_error": "In our tests on 28 metals, its plasma frequencies missed the measured ones by 13% in the median and were mostly too high, most of all in the magnets Fe and FeSn, at 1.7 and 2.6 times the measured."}, "notes": ["BoltzTraP2 interpolated the bands from 6001 irreducible k-points. The sums over the Fermi surface are at 300 K, without spin–orbit coupling. The plasma frequency is Drude's, unscreened. All electrons are taken to have one mean free path λ, which isn't calculated. Correlations that make electrons heavier are left out.", "The remaining notes are on the crystal's structure and ground state.", "Pr is calculated as trivalent, with its 4f electrons held in the core, so their moment and levels are left out. Its PAW file is pslibrary's, regenerated with an added f projector that was set by agreement with VASP.", "The ground state's values with spin–orbit coupling are our DFT code's without it, plus the changes that VASP finds in r²SCAN, since our DFT code can't add it with our PAW files that hold 4f electrons in the core."], "structure": {"cell": {"a": 9.056, "c": 17.221}, "sites": [["Pr", "3a", 0, 0, 0], ["Pr", "6c", 0, 0, 0.1994], ["Pr", "18f", 0.0127, 0.2589, 0.5919], ["Pt", "18f", 0.018, 0.6126, 0.5703]], "relaxed_in": "r²SCAN", "starting_structure": "a calculated one from the Materials Project"}, "values": {"plasma_frequency_eV": 2.09, "rms_fermi_velocity_1e5_m_per_s": 2.21, "resistivity_times_mean_free_path_1e-16_ohm_m2": 27.3, "lowest_plasma_frequency_eV": 2.07, "highest_plasma_frequency_eV": 2.1, "resistivity_times_mean_free_path_along_best_axis_1e-16_ohm_m2": 27.0, "resistivity_times_mean_free_path_along_worst_axis_1e-16_ohm_m2": 27.4}, "ground_state": {"method": "r²SCAN", "program": "our DFT code", "energy_above_hull_meV_per_atom": 9, "magnetic_order_without_4f_moments": "none"}, "notes_on_the_results": {"notes": ["The plasma frequency is 2.10 eV in the ab plane and 2.07 along c, with a root mean square of 2.09. On their own k-mesh, these sums have 0.93 states per eV and atom at the Fermi level.", "The resistivity times λ is 27.4 × 10⁻¹⁶ Ω m² in the ab plane and 27.0 along c, with a harmonic mean of 27.3."]}, "run_times": {"this_property": ["Our DFT code, r²SCAN single point with band energies, 19 runs (15 atoms, 5×5×5 k-mesh): from 18 s (bands at 32 k-points) to 2.3 min (bands at 857 k-points) on 16 vCPUs (AMD EPYC), summing to 18 min.", "BoltzTraP2, band interpolation and Boltzmann transport, 5 runs (15 atoms, 10 bands): from 2 s (32 irreducible k-points) to 17 s (1,878 irreducible k-points) on 4 vCPUs (Intel Xeon), summing to 30 s.", "BoltzTraP2, band interpolation and Boltzmann transport (15 atoms, 10 bands, 6,001 irreducible k-points): 1.8 min on 32 vCPUs (Intel Xeon).", "Together these used 5.7 vCPU-hours."]}}